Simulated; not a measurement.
{"formula": "ZrCoSb", "space_group": "F-43m", "property": "relaxed structure and ground state", "method": {"name": "vdW-DF-cx", "program": "VASP 6.6.1", "in_general": "The crystal is relaxed with density functional theory in VASP, a plane-wave PAW code, using vdW-DF-cx, a nonlocal van der Waals functional, with spin. DFT starts from a learned potential's guess (PET-MAD or PET-OMat) where that lies near the starting structure, and from the starting structure too where the guess goes far. A few collinear magnetic orders are tried wherever a moment survives, and the relaxation keeps the starting symmetry unless such an order lowers it. All this is at 0 K, for perfectly ordered crystals, without zero-point energy, spin–orbit coupling or a Hubbard U. VASP gives the energies, forces and stresses, and our own optimiser moves the atoms and the cell, with the stress corrected for the finite cutoff."}, "structure": {"cell": {"a": 6.032}, "sites": [["Zr", "4a", 0, 0, 0], ["Co", "4c", 0.25, 0.25, 0.25], ["Sb", "4b", 0.5, 0.5, 0.5]], "relaxed_in": "vdW-DF-cx", "starting_structure": "a calculated one from the Open Quantum Materials Database", "before_relaxation": {"space_group": "F-43m", "cell": {"a": 6.069}, "sites": [["Zr", "4a", 0, 0, 0], ["Co", "4c", 0.25, 0.25, 0.25], ["Sb", "4b", 0.5, 0.5, 0.5]]}}, "values": {"volume_Å3_per_atom": 18.29, "density_g_per_cm3": 8.23, "formation_energy_eV_per_atom": -0.79, "band_gap_eV": 1.08, "least_direct_gap_eV": 1.77, "magnetic_order": "none"}, "notes_on_the_results": {"notes": ["Relaxed ZrCoSb: space group F-43m, 3 atoms in the primitive cell, 18.29 Å³ per atom, 8.23 g/cm³", "Neighbours: Zr has 4 Co at 2.61 Å and 6 Sb at 3.02 Å. Co has 4 Zr at 2.61 Å and 4 Sb at 2.61 Å. Sb has 4 Co at 2.61 Å and 6 Zr at 3.02 Å.", "Formation energy: −0.790 eV per atom, from hcp Zr (space group P6_3/mmc), ferromagnetic hcp Co (space group P6_3/mmc) and rhombohedral Sb (space group R-3m).", "Magnetism: no moments survive from a start with parallel spins.", "Band gap (vdW-DF-cx): 1.08 eV, indirect, from L to X. The least direct gap is 1.77 eV, at a point near k = (1, 0.12, 0.02). Here k is in the reciprocal axes of the conventional cell."]}, "run_times": {"this_calculation": ["The learned potential PET-OMat, first guess at the structure, which DFT may not use (3 atoms): 7 s on 4 vCPUs (Intel Xeon).", "VASP, vdW-DF-cx single point, 2 runs (3 atoms): 23 s (5×5×5 k-mesh, spin-polarised, light settings) and 23 s (7×7×7 k-mesh) on 16 vCPUs (Intel Xeon).", "The learned potential PET-OMat, finite-difference Hessian to precondition DFT's relaxation (3 atoms): 7 s on 4 vCPUs (Intel Xeon).", "VASP, vdW-DF-cx relaxation (3 atoms, 5×5×5 k-mesh, 3 steps): 42 s on 16 vCPUs (Intel Xeon).", "VASP, vdW-DF-cx single point with band energies (3 atoms, 6×6×6 k-mesh, bands at 92 k-points): 52 s on 16 vCPUs (Intel Xeon).", "Together these used 38 vCPU-minutes."]}}